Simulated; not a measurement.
{"formula": "ScOCl", "space_group": "Pmmn", "property": "band gap", "method": {"name": "HSE06, without phonons or spin–orbit coupling, but for the values that name the coupling", "program": "dft"}, "structure": {"origin_choice": 2, "cell": {"a": 3.46, "b": 3.941, "c": 8.097}, "sites": [["Sc", "2a", 0.25, 0.25, 0.1162], ["O", "2b", 0.25, 0.75, 0.0384], ["Cl", "2b", 0.25, 0.75, 0.6606]], "relaxed_in": "r²SCAN+rVV10", "starting_structure": "a calculated one from the Materials Cloud three-dimensional crystals database, as copied in the data set Massive Atomic Diversity"}, "values": {"band_gap_eV": 6.0, "gap_type": "direct", "valence_top_at": "Γ", "conduction_bottom_at": "Γ", "least_direct_gap_eV": 6.0, "band_gap_with_spin_orbit_eV": 5.99}, "ground_state": {"method": "r²SCAN+rVV10", "program": "dft", "energy_above_hull_meV_per_atom": 18, "band_gap_eV": 4.78, "magnetic_order": "none"}, "notes_on_the_results": {"notes": ["The gap with spin–orbit coupling is HSE06's, less the 0.01 eV that the coupling takes from the gap in r²SCAN on this structure.", "The remaining notes are on the crystal's structure and ground state.", "The crystal lies 18 meV per atom above another structure of this formula, one built by analogy with a form of YOCl, in space group R-3m."], "on_the_method": {"known_error": "In our tests on crystals other than halides to which it gave 4 to 6 eV, HSE06 missed 14 measured band gaps by 0.4 eV on average, nearly always too narrow, and 28 edges of absorption by as much, either way."}}, "run_times": {"this_property": ["HSE06 single point with band energies (6 atoms, 64 k-points, bands at 3 k-points): 10 s on 16 vCPUs (AMD EPYC).", "r²SCAN single point, 2 runs (6 atoms): 5 s (80 k-points) and 8 s (336 k-points) on 4 vCPUs (AMD EPYC).", "r²SCAN single point with band energies, 2 runs (6 atoms, 80 k-points): 5 s (bands at 4 k-points) and 9 s (bands at 127 k-points) on 4 vCPUs (AMD EPYC).", "r²SCAN+SOC single point with band energies (6 atoms, 80 k-points, with a search for the band edges over many further k-points): 6 s on 16 vCPUs (AMD EPYC).", "Together these used 6.1 vCPU-minutes.", "Of these, the runs added for a study of the band edges with spin–orbit coupling (methods run: r²SCAN, r²SCAN+SOC) used 3.4 vCPU-minutes.", "A calculation may also rest on runs that weren't added for it."]}}